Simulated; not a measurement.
{"formula": "PbS2", "space_group": "Pa-3", "property": "effective masses", "method": {"name": "r²SCAN+rVV10 without spin–orbit coupling or phonons, as the bare bands' conductivity masses, averaged over each edge's carriers at 300 K", "program": "The DFT code and BoltzTraP2 26.3.1"}, "notes": ["The distance to the next band is the least at one k-point, among the states within 0.1 eV of the edge.", "Spin–orbit coupling on its heavy atoms can change the masses markedly.", "Coordinates of k are in the reciprocal axes of the conventional cell.", "The remaining notes are on the crystal's structure and ground state.", "Without spin–orbit coupling, the gap in r²SCAN+rVV10 of a compound of Pb, Bi or Po can be far wider than the real one, as it is in PbTe and Bi₂Te₃.", "With spin–orbit coupling a gap in r²SCAN+rVV10 is usually too narrow, so it needn't be nearer the real one than the gap without."], "caution": "Some of these results are doubtful; see the notes after them.", "structure": {"cell": {"a": 6.885}, "sites": [["Pb", "4a", 0, 0, 0], ["S", "8c", 0.4128, 0.4128, 0.4128]], "relaxed_in": "r²SCAN+rVV10", "starting_structure": "a calculated one from the Open Quantum Materials Database"}, "values": {"electron_mass_mₑ": 0.98, "electron_density_of_states_mass_mₑ": 5.2, "effective_density_of_conduction_states_at_300_K_per_cm3": 3e+20, "conduction_bottom_at": "near k = (0.44, 0, 0)", "distance_to_the_next_conduction_band_eV": 0.0, "hole_mass_mₑ": 0.32, "hole_density_of_states_mass_mₑ": 0.66, "effective_density_of_valence_states_at_300_K_per_cm3": 1.3e+19, "valence_top_at": "Γ", "distance_to_the_next_valence_band_eV": 0.0}, "ground_state": {"method": "r²SCAN+rVV10", "program": "dft", "energy_above_hull_meV_per_atom": 73, "magnetic_order": "none"}, "notes_on_the_results": {"notes": ["Three bands meet at the valence top.", "With spin–orbit coupling the conduction bottom is at Γ, so the electrons' masses may differ from these.", "The remaining notes are on the crystal's structure and ground state.", "Another structure of this formula, one from the Materials Project in space group I4/mcm, lies 46 meV per atom below the crystal."], "on_the_method": {"known_error": "Spin–orbit coupling takes much of this crystal's gap, so these masses can be far off, which our tests don't cover."}}, "run_times": {"this_property": ["r²SCAN+rVV10 single point with band energies, 2 runs (12 atoms, 5×5×5 k-mesh): 5 s (bands at 1 k-point) and 10 s (bands at 22 k-points) on 4 vCPUs (AMD EPYC).", "r²SCAN+rVV10 single point with band energies, 5 runs (12 atoms, 5×5×5 k-mesh): from 9 s (bands at 252 k-points) to 14 s (bands at 320 k-points) on 16 vCPUs (AMD EPYC), summing to 58 s.", "BoltzTraP2, band interpolation and Boltzmann transport (12 atoms, 7 bands, 592 irreducible k-points): 13 s on 4 vCPUs (Intel Xeon).", "Together these used 17 vCPU-minutes."]}}